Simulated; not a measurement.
{"formula": "Zn2GeF6", "space_group": "P-31m", "property": "effective masses", "method": {"name": "r²SCAN without spin–orbit coupling or phonons, as the bare bands' conductivity masses, averaged over each edge's carriers at 300 K", "program": "The DFT code and BoltzTraP2 26.3.1", "known_error": "In our tests against HSE06 with spin–orbit coupling, r²SCAN's mean masses were 8% off for the electrons of 12 semiconductors and 13% off for the holes of nine, which were mostly too light."}, "notes": ["A carrier's mass is the harmonic mean over directions.", "The distance to the next band is the least at one k-point, among the states within 0.1 eV of the edge.", "Coordinates of k are in the reciprocal axes of the conventional cell.", "The remaining notes are on the crystal's structure and ground state.", "The gap of a halide in r²SCAN is typically 25 to 35% too narrow, by our tests."], "values": {"electron_mass_mₑ": 0.67, "electron_masses_by_direction_mₑ": {"in the ab plane": 0.64, "along c": 0.73}, "electron_density_of_states_mass_mₑ": 0.65, "effective_density_of_conduction_states_at_300_K_per_cm3": 1.3e+19, "conduction_bottom_at": "A", "distance_to_the_next_conduction_band_eV": 2.02, "hole_mass_mₑ": 1.2, "hole_masses_by_direction_mₑ": {"in the ab plane": 1.3, "along c": 1.1}, "hole_density_of_states_mass_mₑ": 1.9, "effective_density_of_valence_states_at_300_K_per_cm3": 6.4e+19, "valence_top_at": "near k = (0.66, −0.33, 0.24)", "distance_to_the_next_valence_band_eV": 1.64}, "structure": {"cell": {"a": 5.279, "c": 4.768}, "sites": [["Zn", "2c", "1/3", "2/3", 0], ["Ge", "1b", 0, 0, 0.5], ["F", "6k", 0.351, 0, 0.2282]], "relaxed_in": "r²SCAN", "starting_structure": "a calculated one from the Alexandria database"}, "ground_state": {"method": "r²SCAN", "program": "dft", "energy_above_hull_meV_per_atom": 108, "magnetic_order": "none"}, "run_times": {"this_property": ["r²SCAN single point with band energies, 3 runs (9 atoms, 96 k-points): from 5 s (bands at 1 k-point) to 9 s (bands at 89 k-points) on 4 vCPUs (AMD EPYC), summing to 22 s.", "r²SCAN single point with band energies, 3 runs (9 atoms, 96 k-points): from 6 s (bands at 320 k-points) to 10 s (bands at 230 k-points) on 16 vCPUs (AMD EPYC), summing to 24 s.", "BoltzTraP2, band interpolation and Boltzmann transport (9 atoms, 2 bands, 349 irreducible k-points): 8 s on 4 vCPUs (AMD EPYC).", "Together these used 8.4 vCPU-minutes."]}}